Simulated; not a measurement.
{"formula": "Mg2Sc3VS8", "space_group": "R-3m", "property": "effective masses", "method": {"name": "r²SCAN without spin–orbit coupling or phonons, as the bare bands' conductivity masses, averaged over each edge's carriers at 300 K", "program": "The DFT code and BoltzTraP2 26.3.1", "known_error": "We have no test on magnets or on bands as narrow as its holes', whose masses depend strongly on the functional, and whose real carriers often hop as small polarons."}, "notes": ["A carrier's mass is the harmonic mean over directions.", "The distance to the next band is the least at one k-point, among the states within 0.1 eV of the edge.", "The masses are averaged over magnetic domains.", "The moments are held in their order, which a real crystal may have lost at 300 K. Another order, even of nearly the same energy, can halve or double a heavy mass.", "The remaining notes are on the crystal's structure and ground state.", "r²SCAN can choose the wrong magnetic order, or give one to a crystal that really has none."], "caution": "Some of these results are doubtful; see the notes after them.", "values": {"electron_mass_mₑ": 2.1, "electron_masses_by_direction_mₑ": {"in the ab plane": 2.7, "along c": 1.5}, "electron_density_of_states_mass_mₑ": 1.8, "effective_density_of_conduction_states_at_300_K_per_cm3": 6e+19, "distance_to_the_next_conduction_band_of_its_spin_eV": 0.82, "hole_mass_mₑ": 6.6, "hole_masses_by_direction_mₑ": {"in the ab plane": 7.7, "along c": 5.2}, "hole_density_of_states_mass_mₑ": 6.6, "effective_density_of_valence_states_at_300_K_per_cm3": 4.3e+20, "distance_to_the_next_valence_band_of_its_spin_eV": 0.03}, "structure": {"cell": {"a": 7.487, "c": 18.202}, "sites": [["Mg", "6c", 0, 0, 0.3749], ["Sc", "9d", 0.5, 0, 0.5], ["V", "3a", 0, 0, 0], ["S", "6c", 0, 0, 0.2422], ["S", "18h", 0.1532, 0.8468, 0.0825]], "relaxed_in": "r²SCAN", "starting_structure": "a calculated one from the Materials Project"}, "ground_state": {"method": "r²SCAN", "program": "dft", "energy_above_hull_meV_per_atom": 25, "magnetic_order": "antiferromagnetic"}, "notes_on_the_results": {"notes": ["HSE06 puts a band edge in another valley, so the masses may differ from these.", "The gap of these bands, 0.66 eV, is well under HSE06's, 2.12, but HSE06 can overstate the gaps of such compounds, so either may be the nearer.", "The magnetic cell is twice as large as the crystal's primitive cell. That folds the bands, so the next band can be the same one, brought from another wavevector.", "The remaining notes are on the crystal's structure and ground state.", "In its magnetic order, a distortion strains the crystal by up to 0.4% and shifts atoms by up to 0.01 Å, which is averaged out in the structure that is given.", "Without a U, the gap in r²SCAN of a compound with moments on an open d shell can be several times too narrow."]}, "run_times": {"this_property": ["r²SCAN single point with band energies, 6 runs (28 atoms, 72 k-points, spin-polarised): from 38 s (bands at 1 k-point) to 3.8 min (bands at 320 k-points) on 16 vCPUs (AMD EPYC), summing to 12 min.", "BoltzTraP2, band interpolation and Boltzmann transport (28 atoms, 12 bands, 391 irreducible k-points): 6 s on 4 vCPUs (AMD EPYC).", "Together these used 3.1 vCPU-hours."]}}